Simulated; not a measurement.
{"formula": "La3Cr2N6", "space_group": "I4/mmm", "property": "plasma frequency and Fermi velocity", "method": {"name": "r²SCAN", "program": "The DFT code and BoltzTraP2 26.3.1", "known_error": "In our tests on 28 metals, its plasma frequencies missed the measured ones by 13% in the median and were mostly too high, most of all in the magnets Fe and FeSn, at 1.7 and 2.6 times the measured."}, "notes": ["BoltzTraP2 interpolated the bands from 2299 irreducible k-points. The sums over the Fermi surface are at 300 K, without spin–orbit coupling. The plasma frequency is Drude's, unscreened. All electrons are taken to have one mean free path λ, which isn't calculated. Correlations that make electrons heavier are left out.", "These are the figures of the magnetic order that is given, and can change much with that order.", "The remaining notes are on the crystal's structure and ground state.", "r²SCAN can give a metal moments that are too large, or that the real one lacks, and can choose the wrong order."], "values": {"plasma_frequency_eV": 2.68, "rms_fermi_velocity_1e5_m_per_s": 3.22, "resistivity_times_mean_free_path_1e-16_ohm_m2": 23.0, "lowest_plasma_frequency_eV": 0.26, "highest_plasma_frequency_eV": 3.27, "resistivity_times_mean_free_path_along_best_axis_1e-16_ohm_m2": 15.4, "resistivity_times_mean_free_path_along_worst_axis_1e-16_ohm_m2": null}, "structure": {"cell": {"a": 3.846, "c": 20.057}, "sites": [["La", "2a", 0, 0, 0], ["La", "4e", 0, 0, 0.1802], ["Cr", "4e", 0, 0, 0.3982], ["N", "4e", 0, 0, 0.3066], ["N", "8g", 0, 0.5, 0.0865]], "relaxed_in": "r²SCAN", "starting_structure": "a calculated one from the Materials Project"}, "ground_state": {"method": "r²SCAN", "program": "dft", "energy_above_hull_meV_per_atom": 111, "magnetic_order": "antiferromagnetic"}, "notes_on_the_results": {"notes": ["The plasma frequency is 3.27 eV in the ab plane and 0.26 along c, with a root mean square of 2.68.", "The resistivity times λ is 15.4 × 10⁻¹⁶ Ω m² in the ab plane and 2400 along c, with a harmonic mean of 23.0. A product of over 999 isn't given as a value, since it is only rough, and the k-mesh's noise can make it far too low."]}, "run_times": {"this_property": ["r²SCAN single point with band energies, 12 runs (11 atoms, 675 k-points, spin-polarised): from 26 s (bands at 157 k-points) to 1.9 min (bands at 488 k-points) on 16 vCPUs, summing to 12 min.", "BoltzTraP2, band interpolation and Boltzmann transport, 5 runs (11 atoms, 10 bands): from 2 s (65 irreducible k-points) to 25 s (2,299 irreducible k-points) on 4 vCPUs (AMD EPYC), summing to 39 s.", "Together these used 3.3 vCPU-hours."]}}